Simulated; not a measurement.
{"formula": "Sc2FeAl4Ge2", "space_group": "I4/mmm", "property": "magnetic moments under pressure", "method": {"name": "r²SCAN, from cells of slightly less and more volume with the shape and atoms relaxed, at 0 K", "program": "dft", "known_error": "In our tests of r²SCAN on three strongly magnetic metals, the net moment's fall with pressure was within 12% of the measured one in two of them, but three times too small in YFe₂, and in 29 crystals whose d ln m/d ln V was 1 or more, another meta-GGA found no magnetic order in half, and typically differed by a factor of two in the rest."}, "notes": ["The remaining notes are on the crystal's structure and ground state.", "r²SCAN can give a metal moments that are too large, or that the real one lacks, and can choose the wrong order."], "values": {"log_moment_slope_with_log_volume": 3.03, "hydrostatic_bulk_modulus_GPa": 98.7}, "structure": {"cell": {"a": 4.025, "c": 18.889}, "sites": [["Sc", "4e", 0, 0, 0.1835], ["Fe", "2a", 0, 0, 0], ["Al", "8g", 0, 0.5, 0.0687], ["Ge", "4e", 0, 0, 0.3299]], "relaxed_in": "r²SCAN", "starting_structure": "a guess, made by putting other elements into another crystal's structure, and relaxing or resizing it with learned potentials"}, "ground_state": {"method": "r²SCAN", "program": "dft", "energy_above_hull_meV_per_atom": 0, "magnetic_order": "antiferromagnetic"}, "notes_on_the_results": {"notes": ["With 2% less and more volume (steps of 0.02 in ln V), and the shape and atoms relaxed, in the same magnetic order, the pressure changes by +2.06 and −1.89 GPa, which is a bulk modulus of 98.7 GPa. Each 1% of volume changes a by 0.35% and c by 0.29%.", "The integral of the spin density's size, which is 0.17 μB per atom, changes by −5.95% when squeezed and by +6.15% when stretched, so d ln m/d ln V is 3.03."]}, "run_times": {"this_property": ["r²SCAN relaxation in a fixed cell, 6 runs (18 atoms, 288 k-points, spin-polarised): from 30 s (2 steps) to 45 s (3 steps) on 16 vCPUs (AMD EPYC), summing to 4.0 min."]}}